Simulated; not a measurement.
{"formula": "Sc6Al2N", "space_group": "Fm-3m", "property": "orbital make-up of the electronic states", "method": {"name": "r²SCAN, with Löwdin's projections of the states", "program": "our DFT code", "known_error": "In our tests on 61 crystals, our DFT code and VASP agreed within 0.05 eV on a centre and 1 point on a share nine times in ten, but another choice of orbitals often changes a share by 10 to 60% of itself, and typically moves a centre by 0.1 eV, or by 0.3 for an early metal's d and 0.7 for a metal's p."}, "notes": ["Our DFT code projects the states on free atoms' orbitals, made orthogonal by Löwdin's method, and our own script averages over energy, so counts and shares are approximate.", "A shell's centre is the mean energy of the middle 80% of its filled states, over all its element's atoms, and its marks are the means around their 10% and 90% points. Its count includes its share of the bonds, so a formally empty shell has one too.", "What a shell has below the lowest energy that is counted, as in the 2s bands of N, O and F, is left out, so its count can be short.", "Energies are from the Fermi level, and states are counted down to −12 eV. A shell may have gaps between its marks, so its centre is a mean and needn't be a level. Weight in a distant band can pull a mark far out, and the centre too.", "Densities of states are of both spins, and are converged to about 5%, except beside narrow peaks and in dips. Those at the Fermi level are averaged over about 0.1 eV, so beside a steep edge they take in its tail.", "The rest of the states lies in shells that aren't named, such as most elements' outer s, or in no orbital, as between the atoms. Most metals' empty p shells aren't projected on, so their neighbours' counts and shares take in part of that weight.", "The d shell of Sc is wide enough to take in part of the neighbours' states, so its weight in the filled states and at the Fermi level can be too high."], "caution": "The crystal's structure or ground state is in some doubt; see the notes after the results.", "structure": {"cell": {"a": 8.867}, "sites": [["Sc", "24e", 0.2454, 0, 0], ["Al", "8c", 0.25, 0.25, 0.25], ["N", "4a", 0, 0, 0]], "relaxed_in": "r²SCAN", "starting_structure": "a calculated one from the Alexandria database"}, "values": {"filled_shells": {"Sc 3d": {"electrons_per_atom": 1.8, "centre_eV": -1.71, "lower_mark_eV": -4.9, "upper_mark_eV": -0.2}, "Al 3p": {"electrons_per_atom": 2.8, "centre_eV": -1.96, "lower_mark_eV": -3.7, "upper_mark_eV": -1.1}, "N 2p": {"electrons_per_atom": 4.2, "centre_eV": -4.81, "lower_mark_eV": -5.4, "upper_mark_eV": -3.4}}, "states_at_the_fermi_level_per_eV_per_atom": 0.9, "mean_states_per_eV_per_atom_in_ranges_from_the_fermi_level": {"−1.5 to 0 eV": 0.69, "−0.3 to 0 eV": 0.76, "0 to 0.3 eV": 1.0, "0 to 1.5 eV": 1.1}, "shares_at_the_fermi_level_percent": {"Sc 3d": 84, "Al 3p": 5, "N 2p": 1, "the rest": 9}, "states_at_the_fermi_level_per_eV_per_atom_of_its_element": {"Sc 3d": 1.14, "Al 3p": 0.2, "N 2p": 0.12}}, "ground_state": {"method": "r²SCAN", "program": "our DFT code", "energy_above_hull_meV_per_atom": 50, "magnetic_order": "ferromagnetic", "kind_of_order_is_decided_in_this_method": false}, "notes_on_the_results": {"notes": ["Within 1.5 eV of the Fermi level the density of states, per eV and atom and averaged over about 0.1 eV, is highest (1.67) at +1.45 eV. Within 1.5 eV of the Fermi level it is lowest (0.14) at −0.75 eV.", "The remaining notes are on the crystal's structure and ground state.", "The magnetic order is undecided, since the lowest states are too close to rank with confidence. DFT often gives a metal weak moments that the real one lacks, so this one's may not be real."]}, "run_times": {"this_property": ["Our DFT code, r²SCAN single point with density of states, 2 runs (9 atoms, 13×13×13 k-mesh for the density of states, spin-polarised): 16 s (7×7×7 k-mesh) and 29 s (11×11×11 k-mesh) on 16 vCPUs (AMD EPYC)."]}}